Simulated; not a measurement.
{"formula": "C16H18OS", "space_group": "P-1", "property": "refractive index and optical absorption", "method": {"name": "r²SCAN+rVV10 by independent particles, moved to HSE06's gap, without excitons, local fields, phonons or spin–orbit coupling", "program": "dft", "known_error": "In our tests on three crystals of molecules or rare-gas atoms the refractive index was 6 to 9% too high, partly because their relaxed cells are denser than the measured ones."}, "notes": ["Local fields, which are strong in a molecule or a molecular ion, would lower the index most along its bonds, and can halve the birefringence, though they hardly changed a carbonate's.", "The onsets rest on HSE06's gap, which is too narrow in such crystals, and leave out excitons, which lower a real edge and so take back much of that error, or reverse it. In our two tests, that gap lay 0.3 and 0.4 eV above the measured edge of absorption.", "Coordinates of k are in the reciprocal axes of the conventional cell.", "The remaining notes are on the crystal's structure and ground state.", "In a crystal of molecules, the gap in r²SCAN+rVV10 was typically 35 to 45% narrower than by G₀W₀ in our tests."], "structure": {"cell": {"a": 5.56, "b": 9.981, "c": 11.655, "alpha": 82.49, "beta": 86.16, "gamma": 77.99}, "sites": [["C", "2i", 0.0003, 0.2309, 0.042], ["C", "2i", 0.0383, 0.1564, 0.7058], ["C", "2i", 0.0604, 0.2904, 0.5085], ["C", "2i", 0.0539, 0.9397, 0.2159], ["C", "2i", 0.0414, 0.8126, 0.4072], ["C", "2i", 0.1109, 0.3443, 0.0829], ["C", "2i", 0.2268, 0.2639, 0.1971], ["C", "2i", 0.2309, 0.0074, 0.247], ["C", "2i", 0.2189, 0.8801, 0.4388], ["C", "2i", 0.2507, 0.1299, 0.0364], ["C", "2i", 0.3302, 0.1152, 0.1648], ["C", "2i", 0.3206, 0.3507, 0.9939], ["C", "2i", 0.3134, 0.9749, 0.3598], ["C", "2i", 0.403, 0.223, 0.966], ["C", "2i", 0.4094, 0.3314, 0.246], ["C", "2i", 0.4527, 0.4484, 0.6781], ["H", "2i", -0.014, 0.4411, 0.0959], ["H", "2i", 0.0598, 0.3844, 0.5473], ["H", "2i", 0.0135, 0.0388, 0.8709], ["H", "2i", 0.0468, 0.6819, 0.5691], ["H", "2i", 0.0789, 0.737, 0.0429], ["H", "2i", 0.0768, 0.261, 0.2626], ["H", "2i", 0.1341, 0.805, 0.8954], ["H", "2i", 0.1746, 0.2079, 0.7335], ["H", "2i", 0.2515, 0.2493, 0.482], ["H", "2i", 0.2565, 0.0313, 0.0047], ["H", "2i", 0.282, 0.8576, 0.5267], ["H", "2i", 0.2851, 0.4616, 0.7331], ["H", "2i", 0.3995, 0.4404, 0.9652], ["H", "2i", 0.4538, 0.0249, 0.3856], ["H", "2i", 0.4214, 0.515, 0.5965], ["H", "2i", 0.5308, 0.0926, 0.1689], ["H", "2i", 0.4389, 0.8115, 0.09], ["H", "2i", 0.51, 0.3409, 0.6623], ["O", "2i", 0.3917, 0.7278, 0.7181], ["S", "2i", 0.2987, 0.5114, 0.2506]], "relaxed_in": "r²SCAN+rVV10", "starting_structure": "a measured one from the Crystallography Open Database"}, "values": {"refractive_index_at_long_wavelengths": 1.76, "electronic_permittivity": 3.1, "refractive_index_at_589_nm": 1.79, "refractive_index_at_589_nm_by_polarisation": {"at 45° from a": 1.71, "at 33° from c": 1.8, "at 17° from b": 1.87}, "birefringence_at_long_wavelengths": 0.15, "birefringence_at_589_nm": 0.168, "abbe_number": 31, "onset_of_direct_absorption_at_1_per_μm_eV": 4.87, "onset_above_band_gap_eV": 0.05, "onset_of_direct_absorption_at_10_per_μm_eV": 5.35, "direct_absorption_at_589_nm_per_μm": 0, "efficiency_of_an_ideal_solar_cell_0.5_μm_thick_by_direct_absorption_percent": 0.0}, "ground_state": {"method": "r²SCAN+rVV10", "program": "dft", "energy_above_hull_meV_per_atom": 151, "magnetic_order": "none"}, "notes_on_the_results": {"notes": ["Every transition is moved up by 0.89 eV, which makes the least direct gap 4.84 eV, as in HSE06. That is also its band gap, to within 0.02 eV.", "The transition across r²SCAN+rVV10's least direct gap, at the zone-boundary point k = (0.5, 0.5, 0.5), is weak: its Kane energy 2|p|²/m is 0.02 eV, as a mean over polarisations. That is summed over the 2 transitions within about 0.03 eV of the lowest. The first transition at that point whose mean Kane energy is 1 eV or more lies 0.60 eV higher.", "Some polarisation reaches 1 per μm at 4.85 eV, and at 5.27 eV all of them do, a spread of 0.42 eV. The first polarisation lies at 43° from c and the last at 49° from a, 73° apart. In between, the strongest absorption falls back to 1.7 per μm, at 5.20 eV.", "Up to 12 eV, the mean ε₂, smoothed by 0.1 eV, has peaks of 4.8 at 5.7 eV and 2.1 at 9.4 eV.", "The remaining notes are on the crystal's structure and ground state.", "Its volume ends 9% smaller than in the measured structure from which it began. The calculation leaves out thermal and zero-point expansion."]}, "run_times": {"this_property": ["HSE06 single point with band energies (72 atoms, 12 k-points, bands at 4 k-points): 57 s on 32 vCPUs (Intel Xeon).", "r²SCAN+rVV10 single point with independent-particle optics (72 atoms, 36 k-points, 18-point k-mesh for the optics, 255 bands, k·p interpolation between the k-points): 75 s on 16 vCPUs (Intel Xeon).", "r²SCAN+rVV10 single point with independent-particle optics (72 atoms, 36 k-points, 1 k-point for the optics, 104 empty bands): 54 s on 16 vCPUs (Intel Xeon).", "Together these used 65 vCPU-minutes."]}}